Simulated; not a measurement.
{"formula": "Al4SnO7", "space_group": "Pmn2_1", "property": "point defect", "of": {"defect": "interstitial H"}, "method": {"name": "r²SCAN supercell at one k-point, searched from several starting structures in PBEsol, corrected for its size, and set against HSE06's band edges", "program": "VASP 6.6.1, with our DFT code for the band edges and the permittivity, and pydefect 0.10.1 for the correction", "known_error": "Hydrogen's levels were 0.07 eV from measured ones on average in eight semiconductors, though in wide gaps it came out deep where a shallow state is also seen; formation energies were 0.5 eV off for Schottky and Frenkel pairs, nearly all in halides, and a like calculation of neutral oxygen vacancies was 0.8 eV off."}, "notes": ["Charges from +1 to −1 were calculated, in a supercell of 96 atoms whose images lie 10.4 Å apart. There, at one mean-value k-point, away from Γ, VASP relaxed twelve defect structures with PBEsol, and then, with r²SCAN, the best at each charge that the defect held. A relaxation stops, often at its first step in the second functional, once it is predicted to gain under 4 meV more in the first or 8 meV in the second, and that gain is counted. One that runs out of steps may have up to 50 meV left. The size correction (after Kumagai and Oba) uses a static permittivity of 5.7 to 8.5 by axis.", "Only its likeliest places were calculated, so a lower one may have been missed. Only the nearest neighbours are listed, so longer bonds may be left out. HSE06 often makes so wide a gap too narrow, by a few tenths of an eV or, in the widest, by over 2 eV, so levels may lie further from one edge or both than is given, and one just inside the true gap may be missed. The edges' error also passes into the formation energies of charged states, and of those with a shallow or localised carrier.", "The remaining notes are on the crystal's structure and ground state.", "The gap in r²SCAN is typically 20 to 30% too narrow, by our tests."], "structure": {"cell": {"a": 12.64, "b": 5.177, "c": 4.966}, "sites": [["Al", "4b", 0.1207, 0.1699, 0], ["Al", "4b", 0.2443, 0.6732, 0.0139], ["Sn", "2a", 0, 0.6663, 0.3401], ["O", "2a", 0, 0.3104, 0.1005], ["O", "4b", 0.1237, 0.8375, 0.0835], ["O", "4b", 0.1479, 0.1957, 0.6646], ["O", "4b", 0.2199, 0.3643, 0.1676]], "relaxed_in": "r²SCAN", "starting_structure": "a calculated one from the Alexandria database"}, "values": {"host_band_gap_eV": 4.67, "stable_charges": [1, -1], "transition_levels": [{"charges": "+1/-1", "above_valence_band_eV": 3.27, "below_conduction_band_eV": 1.4}], "formation_energy_with_fermi_level_at_valence_band_top_eV": {"+1": -1.38, "-1": 5.16}, "formation_energy_with_fermi_level_in_mid_gap_eV": 0.95, "growth_for_these_energies": {"favours_the_defect": "most", "chemical_potentials_from_elements_at_0_K_eV": {"H": -0.71}, "in_equilibrium_with": ["H₂ gas at 1000 K and 1 bar"]}}, "ground_state": {"method": "r²SCAN", "program": "our DFT code", "energy_above_hull_meV_per_atom": 110, "magnetic_order": "none"}, "notes_on_the_results": {"notes": ["Aligned by the mean electrostatic potential, HSE06's valence-band top lies 0.50 eV below r²SCAN's, and its conduction-band bottom 0.22 eV above r²SCAN's, whose gap is 3.95 eV with the supercell's settings. These values leave out spin–orbit coupling, which narrows the ground state's gap by 0.02 eV. Unless it is said below, a deep level stays put while those edges move, so its depth changes by that edge's shift.", "The level (+1/−1) takes more than one electron at once (negative U), and there the charge 0 lies 0.13 eV higher with its electron self-trapped (and its self-interaction taken out).", "At a charge of +1, it has 1 O at 0.99 Å. At a charge of −1, it has 2 Al at 1.70 to 1.78 Å.", "The following capture's numbers are only for information, and aren't settled, since one of its two states is never stable. At a charge of 0 the defect can capture a hole from the valence-band top, which frees 3.40 eV. The atoms then move, by 5.3 amu^½ Å in mass-weighted distance, and give 1.62 eV to phonons, so the emission peaks at 1.78 eV. Of that relaxation, 0.32 eV is the correction for the cell's size, mostly for the ions' polarisation beyond it. The motion and its forces are only those within the cell. By the forces that set off that motion, the phonons' mean energy is 144 meV, and so the Huang–Rhys factor is 11. That makes the band 1.14 eV wide at half its height in the cold, and 1.14 eV at 300 K. The two states' parabolas cross 0.49 eV up, which is the classical barrier to capture without light. Any error in HSE06's gap passes into these energies. This capture is at the level (+1/0), 3.40 eV above the valence-band top and 1.27 eV below the conduction-band bottom. That isn't among the levels above, since the state at a charge of 0 misses being stable by 0.13 eV where it comes nearest. In that state the electron traps itself. 57% of its orbital is on one Sn, with 19% in all on two O and 6% on one H nearby. The Sn's 3 bonds to O, of 2.17 to 2.24 Å, lengthen by between 0.02 and 0.48 Å. The Sn moves 0.42 Å relative to those neighbours.", "With the Fermi level at the valence-band top, the formation energy is 2.02 eV at a charge of 0. By these runs that charge is never stable.", "H₂ is taken as no richer than at 1000 K and 1 bar, and all else is at 0 K. Steam and hydrogen's other gaseous compounds are counted only as solids at 0 K, so in a crystal that hydrogen reduces easily the true formation energy is higher. With the Fermi level less than 1.38 eV above the valence-band top its energy is below zero, so it would form until it had pushed the Fermi level back."]}, "run_times": {"this_property": ["Our DFT code, r²SCAN single point (24 atoms, 32 k-points): 14 s on 4 vCPUs (AMD EPYC).", "Our DFT code, HSE06 single point with band energies (24 atoms, 18 k-points, bands at 1 k-point): 74 s on 16 vCPUs (AMD EPYC).", "Our DFT code, r²SCAN single point with band energies (24 atoms, 64 k-points, bands at 4 k-points): 19 s on 4 vCPUs (AMD EPYC).", "Our DFT code, r²SCAN DFPT Γ-point phonons, permittivity and Born charges with their ground state (24 atoms, 32 k-points, further k-points of its own for the field's response): 62 s on 16 vCPUs (AMD EPYC).", "pydefect, finite-size charge corrections, 19 runs: 2 to 5 s each on 4 vCPUs (AMD EPYC), summing to 58 s.", "Its runs, timed or not, include those on the perfect crystal, and any on an element, but not those behind its hull of competing phases."]}}